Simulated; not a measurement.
{"title": "Oxidant's insertion, on α-cristobalite SiO₂(101) with 4.9 single silanols per nm²: first SiMe(OMe)₃ binds at O–H and loses OMe as MeOH; and in this step O₃ enters the grafted atom's bond to Me", "sort": "oxidant's insertion", "process": "Steps of this sort occur in a co-reactant's half-cycle of atomic layer deposition. These molecules and this surface are one of many combinations that were calculated for comparison, and need not be a working process.", "equation": "O–SiMe(OMe)₂* + O₃ → O–Si(OMe)₂(OOOMe)*", "notation": "A star marks what is bound to the surface. The atoms before a grafted atom count the surface's hydrogens that its ligands have taken, and it may be bonded to more. Me is methyl and OMe is methoxo.", "surface": "α-cristobalite SiO₂(101) with 4.9 single silanols per nm², carrying the product of O–H* + SiMe(OMe)₃ → O–SiMe(OMe)₂* + MeOH. Its Si atom is bonded to one O of the face's own", "molecules": ["SiMe(OMe)₃, trimethoxy(methyl)silane", "O₃, ozone"], "series": [{"series": "on α-cristobalite SiO₂(101) with 4.9 single silanols per nm²: first a precursor of Si binds at O–H and loses OMe as MeOH; and in this step O₃ enters the grafted atom's bond to Me", "what_changes": "the rest of the precursor", "here": "SiMe(OMe)₃"}], "method": {"slab": "The slab was cut from the bulk crystal, with two sheets of tetrahedra. Its lowest layers are held at the bulk's places, and their cut bonds are capped with H. Its top was annealed with the learned potential PET-MAD-S 1.6, and r²SCAN+rVV10 then chose among several forms. The cell has r²SCAN+rVV10's own lattice constants. For this record DFT relaxed all but the 40 held atoms of the slab's 126 (Si₃₃C₃H₂₄O₆₆), in a periodic cell of 12.86 by 12.86 Å at 99° (1.63 nm²) that is 25 Å high.", "dft": "Plane-wave PAW DFT in our DFT code, with a cutoff of 540 eV (around which the plane waves fade out), the Γ point alone, Gaussian smearing of 0.01 eV and a dipole correction. Each gas is one molecule in a box, at the same cutoff. Structures were converged on r²SCAN+rVV10's own forces, to 0.03 eV/Å unless a doubt says otherwise, by our optimiser, in which a learned potential only chooses the next point. Each energy is then a single point with a search for lower electronic states, magnetic ones included. The values in HSE06-D3(BJ), rev-vdW-DF2 and RPBE are such single points on r²SCAN+rVV10's structures, and not those methods' own minima or saddles. RPBE has no dispersion term, so can put a state that dispersion binds, as it does a large adsorbed molecule, far too high.", "search": "Paths were searched with the potential PET-MAD (PET-MAD-S 1.6, learned from r²SCAN without spin), with D3(BJ) added. From 1 choice of reacting atoms it relaxed 160 poses with the bonds half made, tried to climb from 21 of them to saddles, and drove the bonds from 52 other starts, and found 0 paths. A second learned potential made 129 further searches for saddles and relaxed 200 poses of the adsorbed gas. The path that is given began as the second potential's proposal. 3 of the lowest paths were then tried in DFT. The record gives one that runs downhill from the gas if there is one, and otherwise the lowest, preferring those without side reactions. Each saddle has a negative curvature in DFT, and was followed down on both sides. A lower path, or another reaction altogether, may exist. Any barrier between the gas and the path's start wasn't searched for in DFT.", "clusters": "A value “on a cluster” is the slab's in HSE06-D3(BJ), plus the named method's less HSE06-D3(BJ)'s on CH6O6Si, which is cut from each structure around the reacting atoms, with H on its 3 cut bonds. A gas is its own cluster. Those runs are our DFT code's, all-electron and scalar-relativistic, with the functionals in x2c-TZVPPall with added diffuse functions, and with no counterpoise correction. CCSD(T) is on restricted Hartree–Fock orbitals, with a frozen core and frozen natural orbitals, in x2c-TZVPPall, and MP2 adds the step to x2c-QZVPPall with diffuse functions, without extrapolating. Whatever the cluster leaves out, such as most of a molecule's binding by dispersion, stays the hybrid's.", "zero_point_terms": "They are harmonic, from the vibrations of 11 atoms at and around the reacting bonds, with all the others held. Each is for r²SCAN+rVV10's own states, and needn't suit a method whose value is between others."}, "known_errors": ["This sort of step hasn't been checked against measurements. Where 17 of our saddles' energies from the gas were set against experiments, mostly for small molecules on silicon and metals, r²SCAN+rVV10 was off by 0.38 eV on average (70% of their mean size), and too low in 16. On the same structures the error was 0.30 eV (55%) in rev-vdW-DF2, 0.28 eV (51%) in RPBE.", "In 97 random steps of this kind, searched with one potential, a second search with twice the tries found a path more than 0.1 eV lower, or one with no barrier, in 16, where barriers averaged 0.9 eV. Three slower ones hadn't ended, and neither search can find a mechanism that wasn't among its routes.", "On our structures, mostly of non-metals, VASP's single points repeated 133 of r²SCAN+rVV10's barriers to 0.008 eV on average (1% of their mean size), and 159 reaction energies to 0.012 eV (1%). A finer k-mesh moved such values by under 0.01 eV on average (under 1%), and by 0.17 eV at most.", "Energies are electronic ones, extrapolated to no smearing, with no zero-point, thermal or entropy terms and no spin–orbit coupling. They hold for this slab and coverage, and the slab's size wasn't varied for this case."], "doubts": ["Ozone is partly a diradical, which one determinant describes poorly, so its barriers are less sure than the others'.", "Some of these results are doubtful; see the notes after them."], "reacting_bonds": {"site_and_mechanism": "with an end oxygen going to each atom", "bonds_to_form": ["Si112–O127", "C113–O129"], "bonds_to_break": ["Si112–C113"]}, "outcome": "Two saddles were found on the path.", "values": [{"quantity": "barrier", "definition": "The energy of saddle 1 less that of the adsorbed complex. It's the path's largest rise from a minimum to a later saddle. The path itself starts 0.09 eV above the latter, and no barrier between those two was calculated.", "eV": {"r²SCAN+rVV10": 0.9, "CCSD(T) on a cluster": null, "HSE06-D3(BJ)": 1.32, "rev-vdW-DF2": 1.0, "RPBE": 1.34, "ωB97M-V on a cluster": null}, "agreement": "The slab's 3 methods with dispersion span 0.42 eV, or 47% of r²SCAN+rVV10's value.", "zero_point_term_to_add_eV": {"r²SCAN+rVV10": -0.02}}, {"quantity": "saddle's energy from the gas", "definition": "The energy of saddle 1 less that of the reactants apart. It's negative where the saddle lies below the gas's level.", "eV": {"r²SCAN+rVV10": 0.59, "CCSD(T) on a cluster": null, "HSE06-D3(BJ)": 1.1, "rev-vdW-DF2": 0.75, "RPBE": 1.39, "ωB97M-V on a cluster": null}, "agreement": "The slab's 3 methods with dispersion agree on the sign, and span 0.51 eV, or 86% of r²SCAN+rVV10's value. RPBE, without dispersion, has the same sign as r²SCAN+rVV10.", "zero_point_term_to_add_eV": {"r²SCAN+rVV10": 0.01}}, {"quantity": "reverse barrier", "definition": "The energy of saddle 1 less that of the path's end. It's the largest such rise on the way back from the path's end. In RPBE, another of the path's saddles or minima gives a larger value, which is the one given.", "eV": {"r²SCAN+rVV10": 3.44, "CCSD(T) on a cluster": null, "HSE06-D3(BJ)": 3.84, "rev-vdW-DF2": 3.28, "RPBE": 3.24, "ωB97M-V on a cluster": null}, "agreement": "The slab's 3 methods with dispersion span 0.56 eV, or 16% of r²SCAN+rVV10's value.", "zero_point_term_to_add_eV": {"r²SCAN+rVV10": -0.15}}, {"quantity": "largest rise", "definition": "Each method's own largest rise from one state to a later one, between the reactants and the products, among the states that it calculated. In r²SCAN+rVV10 it's from the adsorbed complex to saddle 1.", "eV": {"r²SCAN+rVV10": 0.9, "CCSD(T) on a cluster": null, "HSE06-D3(BJ)": 1.32, "rev-vdW-DF2": 1.0, "RPBE": 1.39, "ωB97M-V on a cluster": null}, "agreement": "The slab's 3 methods with dispersion span 0.42 eV, or 47% of r²SCAN+rVV10's value.", "zero_point_term_to_add_eV": {"r²SCAN+rVV10": -0.02}}, {"quantity": "adsorption energy", "definition": "The energy of the adsorbed complex less that of the reactants apart. It's negative where the gas binds, before it reacts. Only places near the reacting sites were searched.", "eV": {"r²SCAN+rVV10": -0.3, "CCSD(T) on a cluster": null, "HSE06-D3(BJ)": -0.22, "rev-vdW-DF2": -0.25, "RPBE": 0.04, "ωB97M-V on a cluster": null}, "agreement": "The slab's 3 methods with dispersion agree on the sign, and span 0.08 eV, or 27% of r²SCAN+rVV10's value. RPBE, without dispersion, has the opposite sign to r²SCAN+rVV10.", "zero_point_term_to_add_eV": {"r²SCAN+rVV10": 0.03}}, {"quantity": "reaction energy", "definition": "The energy of the path's end less that of the reactants apart. It's negative where the step releases energy. The product is the minimum in which this path ends, and may not be the lowest.", "eV": {"r²SCAN+rVV10": -2.85, "CCSD(T) on a cluster": null, "HSE06-D3(BJ)": -2.74, "rev-vdW-DF2": -2.53, "RPBE": -1.84, "ωB97M-V on a cluster": null}, "agreement": "The slab's 3 methods with dispersion agree on the sign, and span 0.32 eV, or 11% of r²SCAN+rVV10's value. RPBE, without dispersion, has the same sign as r²SCAN+rVV10.", "zero_point_term_to_add_eV": {"r²SCAN+rVV10": 0.16}}], "rate_constants": {"about": "log₁₀ of rates in s⁻¹ over one saddle at one site, by harmonic transition-state theory. Each takes its method's energies, and r²SCAN+rVV10's quantum vibrations of the atoms that the zero-point terms cover, with those under 50 cm⁻¹ raised to that. The spread is that of the methods with dispersion. It isn't the whole error, since tunnelling, other paths, anharmonic motion and the other atoms' entropy are left out. None is given where a barrier is too low for the theory, or from a molecule that the method binds by under 3kT. They haven't been checked against measurements, and aren't rates of growth or etching.", "tables": [{"of": "From the gas over saddle 1. It's for a free site and an ideal gas at 1 Torr, and holds while adsorbed molecules mostly desorb again. None is given where they would mostly fill the site.", "rates": [{"celsius": 100, "log10_per_second": {"r²SCAN+rVV10": -7.2, "HSE06-D3(BJ)": -14.0, "rev-vdW-DF2": -9.3, "RPBE": -17.9}, "spread_in_decades": 6.8}, {"celsius": 200, "log10_per_second": {"r²SCAN+rVV10": -5.4, "HSE06-D3(BJ)": -10.8, "rev-vdW-DF2": -7.0, "RPBE": -13.8}, "spread_in_decades": 5.4}, {"celsius": 300, "log10_per_second": {"r²SCAN+rVV10": -4.1, "HSE06-D3(BJ)": -8.6, "rev-vdW-DF2": -5.5, "RPBE": -11.1}, "spread_in_decades": 4.5}, {"celsius": 400, "log10_per_second": {"r²SCAN+rVV10": -3.2, "HSE06-D3(BJ)": -7.0, "rev-vdW-DF2": -4.4, "RPBE": -9.2}, "spread_in_decades": 3.8}]}, {"of": "From the adsorbed complex over saddle 1. The molecule can desorb instead, so this doesn't rank gases by how readily they react.", "rates": [{"celsius": 100, "log10_per_second": {"r²SCAN+rVV10": -0.4, "HSE06-D3(BJ)": -6.1, "rev-vdW-DF2": -1.8, "RPBE": null}, "spread_in_decades": 5.7}, {"celsius": 200, "log10_per_second": {"r²SCAN+rVV10": 2.1, "HSE06-D3(BJ)": -2.4, "rev-vdW-DF2": 1.0, "RPBE": null}, "spread_in_decades": 4.5}, {"celsius": 300, "log10_per_second": {"r²SCAN+rVV10": 3.8, "HSE06-D3(BJ)": 0.0, "rev-vdW-DF2": 2.8, "RPBE": null}, "spread_in_decades": 3.8}, {"celsius": 400, "log10_per_second": {"r²SCAN+rVV10": 4.9, "HSE06-D3(BJ)": 1.7, "rev-vdW-DF2": 4.1, "RPBE": null}, "spread_in_decades": 3.2}]}, {"of": "Backwards from the path's end over saddle 1.", "rates": [{"celsius": 100, "log10_per_second": {"r²SCAN+rVV10": -31.5, "HSE06-D3(BJ)": -36.9, "rev-vdW-DF2": -29.3, "RPBE": -28.6}, "spread_in_decades": 7.6}, {"celsius": 200, "log10_per_second": {"r²SCAN+rVV10": -21.9, "HSE06-D3(BJ)": -26.2, "rev-vdW-DF2": -20.2, "RPBE": -19.7}, "spread_in_decades": 6.0}, {"celsius": 300, "log10_per_second": {"r²SCAN+rVV10": -15.7, "HSE06-D3(BJ)": -19.2, "rev-vdW-DF2": -14.3, "RPBE": -13.8}, "spread_in_decades": 4.9}, {"celsius": 400, "log10_per_second": {"r²SCAN+rVV10": -11.3, "HSE06-D3(BJ)": -14.3, "rev-vdW-DF2": -10.1, "RPBE": -9.7}, "spread_in_decades": 4.2}]}]}, "notes": ["Where two minima follow each other on the path, the saddle between them wasn't located. They can differ in conformation or in bonding.", "A separate search over sites and conformers found no product of this equation alone that lies more than 0.05 eV below this path's.", "CCSD(T) on a cluster gave no energy for the arriving gas, saddle 1, intermediate 2, saddle 2 and the adsorbed complex. A closed shell or a doublet on the cluster can't stand for the slab's spin.", "rev-vdW-DF2's values are less sure, since the program warned of intermediate 2 (changed order).", "RPBE's values are less sure, since the program warned of intermediate 2 (changed order).", "ωB97M-V on a cluster gave no energy for the arriving gas, saddle 1, intermediate 2, saddle 2 and the adsorbed complex. A closed shell or a doublet on the cluster can't stand for the slab's spin."], "states": {"about": "All of these are r²SCAN+rVV10's, unless a key names another method. An atom's number is its place in the cell, and a bonded neighbour is any atom within about 1.3 times the sum of the covalent radii, which at a saddle can be a mere contact. Energies count from the surface before the step, with any arriving gas far away. An imaginary wavenumber is from DFT's curvature along a direction that the optimiser's model gave, so its size is a lower limit. Stiff vibrations are the harmonic ones above 1300 cm⁻¹, of the atoms around the reacting bonds alone. Atoms' moments are Hirshfeld's. A slab's gap and edges are those of the whole thin slab at its k-points, surface states and underside included, so they aren't the material's own. Where a molecule has no bound empty level, its LUMO is a state of its box. The dipole is the whole cell's, and is positive where its positive end is on top.", "in_order": [{"state": "the surface before the step", "is": "a minimum", "lengths_Å": {"Si112–C113": 1.84}, "stiff_vibrations_per_cm": [1448, 1451, 3034, 3110, 3113], "bonded_neighbours_Å": {"Si112": "O98 1.62, O123 1.64, O118 1.64, C113 1.84", "C113": "H114 1.09, H115 1.09, H116 1.09, Si112 1.84"}, "bader_charges_e": {"Si112": 3.24, "C113": -0.78}, "gap_eV": {"r²SCAN+rVV10": 6.46, "HSE06-D3(BJ)": 7.41}, "band_edges_from_the_vacuum_eV": {"r²SCAN+rVV10": {"highest_filled": -7.41, "lowest_empty": -0.95}, "HSE06-D3(BJ)": {"highest_filled": -8.23, "lowest_empty": -0.82}}, "dipole_e_Å": 0.5}, {"state": "the arriving gas", "is": "a molecule of O₃", "bonded_neighbours_Å": {"O127": "O128 1.27", "O129": "O128 1.27"}, "bader_charges_e": {"O127": -0.1, "O129": -0.1}, "moments_muB": {"molecule": 0.0, "O127": 0.34, "O129": -0.34}, "homo_lumo_gap_eV": {"r²SCAN+rVV10": 2.37, "HSE06-D3(BJ)": 4.42}}, {"state": "the adsorbed complex", "is": "a minimum off the path, the lowest that was found with the gas whole, which may lie at another site", "energy_eV": -0.3, "lengths_Å": {"O127–H111": 1.95, "O127–H104": 2.51}, "stiff_vibrations_per_cm": [1446, 1448, 3027, 3109, 3111], "bonded_neighbours_Å": {"H104": "O100 0.97", "H111": "O108 0.97", "O127": "O128 1.28"}, "bader_charges_e": {"H104": 0.62, "H111": 0.63, "O127": -0.15, "sum over the atoms from the gas": -0.01}, "moments_muB": {"cell": 0.0, "O127": 0.3, "O129": -0.3}, "gap_eV": {"r²SCAN+rVV10": 1.44, "HSE06-D3(BJ)": 3.18}, "dipole_e_Å": 0.55}, {"state": "the path's start", "is": "a minimum", "energy_eV": -0.21, "lengths_Å": {"Si112–O127": 3.74, "C113–O129": 4.12, "Si112–C113": 1.84}}, {"state": "saddle 1", "is": "a saddle", "energy_eV": 0.59, "lengths_Å": {"Si112–O127": 1.84, "C113–O129": 2.9, "Si112–C113": 2.07}, "angles_deg": {"C113–Si112–O127": 79, "Si112–C113–O129": 67}, "imaginary_wavenumber_per_cm": 165, "stiff_vibrations_per_cm": [1399, 1450, 3041, 3170, 3227], "bonded_neighbours_Å": {"Si112": "O98 1.62, O118 1.65, O123 1.69, O127 1.84, C113 2.07", "C113": "H115 1.08, H114 1.09, H116 1.09, Si112 2.07", "O127": "O128 1.43, Si112 1.84", "O129": "O128 1.25"}, "bader_charges_e": {"Si112": 3.22, "C113": -0.45, "O127": -0.57, "O129": -0.13, "sum over the atoms from the gas": -0.56}, "moments_muB": {"cell": 0.0, "O129": -0.46, "C113": 0.29, "O128": -0.28, "O127": 0.19}, "gap_eV": {"r²SCAN+rVV10": 1.11, "HSE06-D3(BJ)": 2.09}, "dipole_e_Å": 0.45}, {"state": "intermediate 1", "is": "a minimum", "energy_eV": -0.38, "lengths_Å": {"Si112–O127": 1.66, "C113–O129": 4.81, "Si112–C113": 3.48}}, {"state": "intermediate 2", "is": "a minimum", "energy_eV": -0.57, "lengths_Å": {"Si112–O127": 1.65, "C113–O129": 3.88, "Si112–C113": 4.46}, "stiff_vibrations_per_cm": [1392, 1401, 1445, 3090, 3273, 3281], "bonded_neighbours_Å": {"Si112": "O98 1.60, O123 1.62, O118 1.62, O127 1.65", "C113": "H115 1.08, H114 1.08, H116 1.08", "O127": "Si112 1.65", "O129": "O128 1.21"}, "bader_charges_e": {"Si112": 3.32, "C113": -0.14, "O127": -0.94, "O129": -0.02, "sum over the atoms from the gas": -0.85}, "moments_muB": {"cell": 0.0, "C113": 0.75, "O129": -0.6, "O128": -0.44}, "gap_eV": {"r²SCAN+rVV10": 1.35, "HSE06-D3(BJ)": 2.56}, "dipole_e_Å": 0.46, "other_bonds_since_the_reactants": "O127–O128 parted"}, {"state": "saddle 2", "is": "a saddle", "energy_eV": -0.55, "lengths_Å": {"Si112–O127": 1.65, "C113–O129": 3.05, "Si112–C113": 4.56}, "angles_deg": {"C113–Si112–O127": 37, "Si112–C113–O129": 55}, "imaginary_wavenumber_per_cm": 44, "stiff_vibrations_per_cm": [1394, 1401, 1438, 3093, 3277, 3284], "bonded_neighbours_Å": {"Si112": "O98 1.60, O123 1.62, O118 1.63, O127 1.65", "C113": "H115 1.08, H114 1.08, H116 1.08", "O127": "Si112 1.65", "O129": "O128 1.21"}, "bader_charges_e": {"Si112": 3.32, "C113": -0.12, "O127": -0.96, "O129": -0.03, "sum over the atoms from the gas": -0.88}, "moments_muB": {"cell": 0.0, "C113": 0.73, "O129": -0.58, "O128": -0.43}, "gap_eV": {"r²SCAN+rVV10": 1.5, "HSE06-D3(BJ)": 2.59}, "dipole_e_Å": 0.45, "other_bonds_since_the_reactants": "O127–O128 parted"}, {"state": "intermediate 3", "is": "a minimum", "energy_eV": -2.85, "lengths_Å": {"Si112–O127": 1.65, "C113–O129": 1.43, "Si112–C113": 3.73}, "stiff_vibrations_per_cm": [1430, 1462, 1488, 3028, 3112, 3147], "bonded_neighbours_Å": {"Si112": "O98 1.60, O123 1.62, O118 1.63, O127 1.65", "C113": "H115 1.09, H116 1.09, H114 1.09, O129 1.43", "O127": "O128 1.52, Si112 1.65", "O129": "O128 1.38, C113 1.43"}, "bader_charges_e": {"Si112": 3.33, "C113": 0.49, "O127": -0.9, "O129": -0.49, "sum over the atoms from the gas": -1.45}, "gap_eV": {"r²SCAN+rVV10": 4.5, "HSE06-D3(BJ)": 6.27}, "dipole_e_Å": 0.13}, {"state": "the path's end", "is": "a minimum", "energy_eV": -2.85, "lengths_Å": {"Si112–O127": 1.65, "C113–O129": 1.43, "Si112–C113": 3.72}, "stiff_vibrations_per_cm": [1434, 1461, 1489, 3023, 3115, 3148], "bonded_neighbours_Å": {"Si112": "O98 1.60, O123 1.62, O118 1.63, O127 1.65", "C113": "H114 1.09, H115 1.09, H116 1.09, O129 1.43", "O127": "O128 1.52, Si112 1.65", "O129": "O128 1.38, C113 1.43"}, "bader_charges_e": {"Si112": 3.33, "C113": 0.48, "O127": -0.9, "O129": -0.49, "sum over the atoms from the gas": -1.46}, "gap_eV": {"r²SCAN+rVV10": 4.45, "HSE06-D3(BJ)": 6.21}, "dipole_e_Å": 0.14}]}, "structures": {"about": "Positions in Å of the reacting groups and the atoms that hold them, with the vacuum along +z. The slab is periodic in its plane, so two bonded atoms may be printed a cell apart. The minima and saddles are r²SCAN+rVV10's.", "the path's start": "O98 1.15 11.21 13.84; Si112 1.67 11.19 15.37; C113 0.33 10.59 16.49; H114 0.63 10.66 17.55; H115 -0.57 11.18 16.36; H116 0.09 9.55 16.28; O118 2.13 12.74 15.65; O123 3.02 10.28 15.54; O127 -1.02 13.68 16.14; O128 -0.43 14.72 16.54; O129 0.39 14.59 17.48", "saddle 1": "O98 1.32 11.18 13.84; Si112 1.41 11.54 15.41; C113 0.30 10.21 16.55; H114 0.87 10.10 17.47; H115 -0.74 10.44 16.70; H116 0.43 9.36 15.87; O118 2.03 13.04 15.68; O123 2.79 10.71 15.90; O127 -0.27 12.27 15.26; O128 -0.83 12.89 16.42; O129 -0.05 12.95 17.40", "saddle 2": "O98 1.18 11.31 13.74; Si112 1.65 11.30 15.27; C113 -1.60 8.15 15.74; H114 -1.26 7.12 15.84; H115 -2.26 8.58 16.48; H116 -1.24 8.76 14.93; O118 2.23 12.80 15.55; O123 2.85 10.25 15.60; O127 0.29 10.94 16.13; O128 0.68 10.24 17.57; O129 -0.30 9.69 18.03", "the path's end": "O98 1.14 11.17 13.88; Si112 1.81 11.25 15.33; C113 -1.40 9.38 15.39; H114 -2.44 9.09 15.56; H115 -1.35 10.43 15.12; H116 -0.95 8.75 14.62; O118 2.20 12.82 15.54; O123 3.10 10.26 15.34; O127 0.80 10.89 16.58; O128 0.59 9.39 16.51; O129 -0.76 9.16 16.65"}, "notes_on_the_results": {"doubts": ["By intermediate 2, O127–O128 parted too. The equation doesn't show that, and the energies include it.", "The total spin changes between saddle 1 and intermediate 1. The crossing between the spin states wasn't calculated, and may lie higher or slow the step.", "The total spin changes between intermediate 1 and intermediate 2. The crossing between the spin states wasn't calculated, and may lie higher or slow the step.", "The single point of intermediate 1 has a force of 0.10 eV/Å, where the run that made its structure had 0.02.", "The program warned of the electronic state or energy of intermediate 1 (changed order)."]}, "run_times": ["search for the lowest product with the learned potential PET-MAD and D3(BJ), 2 runs (129 to 132 atoms): 562 to 757 s each on 16 vCPUs (AMD EPYC).", "first guesses at the step's saddles with the learned potential PET-MAD and D3(BJ), 2 runs (129 to 132 atoms): 625 to 882 s each on 16 vCPUs (AMD EPYC).", "relaxations with a learned potential, and not DFT, 3 runs (126 to 129 atoms): 26 to 54 s each on one shared H100.", "checks of the proposed structures with the learned potential PET-MAD and D3(BJ), 3 runs (129 to 132 atoms): 46 to 223 s each on 8 vCPUs (AMD EPYC, Intel Xeon).", "r²SCAN+rVV10 relaxation in our DFT code, with the learned potential PET-MAD choosing the steps, 15 runs (112 to 129 atoms): 32 to 866 s each on 16 vCPUs (AMD EPYC, Intel Xeon).", "r²SCAN+rVV10 single point in our DFT code, with a search for lower electronic states, 22 runs (112 to 129 atoms): 43 to 598 s each on 16 vCPUs (AMD EPYC, AMD EPYC 9755, Intel Xeon, Intel Xeon 6975P-C).", "r²SCAN+rVV10 relaxation of a molecule in our DFT code, with the learned potential PET-MAD choosing the steps, 3 runs (3 to 20 atoms): 18 to 55 s each on 8 vCPUs (AMD EPYC, Intel Xeon).", "r²SCAN+rVV10 single point of a molecule in our DFT code, with a search for lower electronic states, 3 runs (3 to 20 atoms): 31 to 55 s each on 8 vCPUs (AMD EPYC).", "search for the step's paths with the learned potential PET-MAD and D3(BJ) (129 atoms): 20,027 s on 16 vCPUs (AMD EPYC).", "searches for saddles and their ends with a learned potential, and not DFT, 3 runs (129 atoms): 12 to 332 s each on one shared H100.", "turning groups about their bonds, with no energies: 2 s on 4 vCPUs (Intel Xeon).", "r²SCAN+rVV10 search for saddles and their ends in our DFT code, with the learned potential PET-MAD choosing the steps (129 atoms): 5,866 s on 16 vCPUs (Intel Xeon).", "rev-vdW-DF2 single point of a molecule in our DFT code, with a search for lower electronic states (3 atoms): 19 s on 8 vCPUs (AMD EPYC).", "RPBE single point of a molecule in our DFT code, with a search for lower electronic states (3 atoms): 10 s on 8 vCPUs (AMD EPYC).", "HSE06-D3(BJ) single point of a molecule in our DFT code, with a search for lower electronic states (3 atoms): 12 s on 8 vCPUs (AMD EPYC).", "rev-vdW-DF2 single point in our DFT code, with a search for lower electronic states (126 atoms): 73 s on 16 vCPUs (AMD EPYC 9755).", "RPBE single point in our DFT code, with a search for lower electronic states (126 atoms): 43 s on 16 vCPUs (Intel Xeon).", "HSE06-D3(BJ) single point in our DFT code, with a search for lower electronic states (126 atoms): 15 s on one H100.", "rev-vdW-DF2 single points on 6 structures in our DFT code, with a search for lower electronic states (129 atoms): 822 s on 16 vCPUs (Intel Xeon).", "RPBE single points on 6 structures in our DFT code, with a search for lower electronic states (129 atoms): 787 s on 16 vCPUs (Intel Xeon).", "HSE06-D3(BJ) single points on 6 structures in our DFT code, with a search for lower electronic states (129 atoms): 91 s on one H100.", "r²SCAN+rVV10 force constants by finite differences in our DFT code, 7 runs (126 to 129 atoms): 770 to 3,164 s each on 16 vCPUs (Intel Xeon, Intel Xeon 6975P-C).", "r²SCAN+rVV10 force constants by finite differences in our DFT code (3 atoms): 103 s on 8 vCPUs (AMD EPYC).", "single points of a molecule or a capped cluster in HSE06-D3(BJ), ωB97M-V, r²SCAN+rVV10, in a triple-zeta basis, in our DFT code, 3 runs (11 to 14 atoms): 6 to 9 s each on 8 vCPUs (AMD EPYC).", "CCSD(T) of a molecule or a capped cluster in a triple-zeta basis, with MP2 in a quadruple-zeta one, in our DFT code (11 atoms): 37 s on 8 vCPUs (AMD EPYC).", "CCSD(T) of a molecule or a capped cluster in a triple-zeta basis, with MP2 in a quadruple-zeta one, in our DFT code, 2 runs (14 atoms): 56 to 80 s each on 16 vCPUs (Intel Xeon)."]}